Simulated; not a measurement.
{"formula": "Ca3Cu7Al2", "space_group": "R-3m", "property": "orbital make-up of the electronic states", "method": {"name": "r²SCAN, with Löwdin's projections of the states", "program": "our DFT code", "known_error": "In our tests on 61 crystals, our DFT code and VASP agreed within 0.05 eV on a centre and 1 point on a share nine times in ten, but another choice of orbitals often changes a share by 10 to 60% of itself, and typically moves a centre by 0.1 eV, or by 0.3 for an early metal's d and 0.7 for a metal's p."}, "notes": ["Our DFT code projects the states on free atoms' orbitals, made orthogonal by Löwdin's method, and our own script averages over energy, so counts and shares are approximate.", "A shell's centre is the mean energy of the middle 80% of its filled states, over all its element's atoms, and its marks are the means around their 10% and 90% points. Its count includes its share of the bonds, so a formally empty shell has one too.", "Energies are from the Fermi level, and states are counted down to −12 eV, or −17 for Al 3p. A shell may have gaps between its marks, so its centre is a mean and needn't be a level. Weight in a distant band can pull a mark far out, and the centre too.", "Densities of states are of both spins, and are converged to about 5%, except beside narrow peaks and in dips. Those at the Fermi level are averaged over about 0.1 eV, so beside a steep edge they take in its tail.", "The empty d shell of Ca is projected on for the shares, and not for the counts.", "The d shell of Ca is wide enough to take in part of the neighbours' states, so its weight at the Fermi level can be too high."], "caution": "Some of these results are doubtful; see the notes after them.", "values": {"filled_shells": {"Cu 3d": {"electrons_per_atom": 9.8, "centre_eV": -3.26, "lower_mark_eV": -4.1, "upper_mark_eV": -2.4}, "Al 3p": {"electrons_per_atom": 2.8, "centre_eV": -3.3, "lower_mark_eV": -6.6, "upper_mark_eV": -0.5}}, "states_at_the_fermi_level_per_eV_per_atom": 0.38, "mean_states_per_eV_per_atom_in_ranges_from_the_fermi_level": {"−1.5 to 0 eV": 0.4, "−0.3 to 0 eV": 0.44, "0 to 0.3 eV": 0.46, "0 to 1.5 eV": 0.42}, "shares_at_the_fermi_level_percent": {"Ca 3d": 31, "Al 3p": 17, "Cu 3d": 12, "the rest": 41}, "states_at_the_fermi_level_per_eV_per_atom_of_its_element": {"Ca 3d": 0.47, "Cu 3d": 0.075, "Al 3p": 0.38}}, "structure": {"cell": {"a": 5.27, "c": 24.696}, "sites": [["Ca", "3a", 0, 0, 0], ["Ca", "6c", 0, 0, 0.1415], ["Cu", "3b", 0, 0, 0.5], ["Cu", "18h", 0.1638, 0.8362, 0.4147], ["Al", "6c", 0, 0, 0.3315]], "relaxed_in": "r²SCAN", "starting_structure": "a calculated one from the Alexandria database"}, "ground_state": {"method": "r²SCAN", "program": "our DFT code", "energy_above_hull_meV_per_atom": 37, "magnetic_order": "none"}, "notes_on_the_results": {"notes": ["Within 1.5 eV of the Fermi level the density of states, per eV and atom and averaged over about 0.1 eV, is highest (0.52) at +0.40 eV. Within 1.5 eV of the Fermi level it is lowest (0.28) at −0.70 eV.", "The rest of the states lies in shells that aren't named, such as most elements' outer s, or in no orbital, as between the atoms. At the Fermi level it is so large that the named shells are a poor description. Most metals' empty p shells aren't projected on, so their neighbours' counts and shares take in part of that weight."]}, "run_times": {"this_property": ["Our DFT code, r²SCAN single point with density of states, 2 runs (12 atoms, 8×8×8 k-mesh, 15×15×15 k-mesh for the density of states): 54 to 56 s each on 16 vCPUs (Intel Xeon).", "Of these, the runs added for the analysis of the shells (methods run: r²SCAN) used 15 vCPU-minutes.", "Of these, the runs added for the analysis of the Fermi level (methods run: r²SCAN) used 14 vCPU-minutes.", "A calculation may also rest on runs that weren't added for it."]}}